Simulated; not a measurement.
{"formula": "Ba2Pd", "space_group": "Pnma", "property": "orbital make-up of the electronic states", "method": {"name": "r²SCAN, with Löwdin's projections of the states", "program": "our DFT code", "known_error": "In our tests on 61 crystals, our DFT code and VASP agreed within 0.05 eV on a centre and 1 point on a share nine times in ten, but another choice of orbitals often changes a share by 10 to 60% of itself, and typically moves a centre by 0.1 eV, or by 0.3 for an early metal's d and 0.7 for a metal's p."}, "notes": ["Our DFT code projects the states on free atoms' orbitals, made orthogonal by Löwdin's method, and our own script averages over energy, so counts and shares are approximate.", "A shell's centre is the mean energy of the middle 80% of its filled states, over all its element's atoms, and its marks are the means around their 10% and 90% points. Its count includes its share of the bonds, so a formally empty shell has one too.", "Energies are from the Fermi level, and states are counted down to −12 eV, or −17 for Ba 5p. A shell may have gaps between its marks, so its centre is a mean and needn't be a level. Weight in a distant band can pull a mark far out, and the centre too.", "Densities of states are of both spins, and are converged to about 5%, except beside narrow peaks and in dips. Those at the Fermi level are averaged over about 0.1 eV, so beside a steep edge they take in its tail.", "The rest of the states lies in shells that aren't named, such as most elements' outer s, or in no orbital, as between the atoms. Most metals' empty p shells aren't projected on, so their neighbours' counts and shares take in part of that weight.", "The empty d shell of Ba is projected on for the shares, and not for the counts.", "The d shell of Ba is wide enough to take in part of the neighbours' states, so its weight at the Fermi level can be too high.", "These states are calculated without spin–orbit coupling, which would split Ba 5p."], "caution": "The crystal's structure or ground state is in some doubt; see the notes after the results.", "structure": {"cell": {"a": 8.345, "b": 5.148, "c": 10.602}, "sites": [["Ba", "4c", 0.0043, 0.25, 0.157], ["Ba", "4c", 0.3627, 0.25, 0.9143], ["Pd", "4c", 0.2605, 0.25, 0.5838]], "relaxed_in": "r²SCAN", "starting_structure": "a calculated one from the Materials Project"}, "values": {"filled_shells": {"Ba 5p": {"electrons_per_atom": 6.0, "centre_eV": -14.36, "lower_mark_eV": -14.8, "upper_mark_eV": -14.0}, "Pd 4d": {"electrons_per_atom": 9.7, "centre_eV": -2.69, "lower_mark_eV": -2.9, "upper_mark_eV": -2.6}}, "states_at_the_fermi_level_per_eV_per_atom": 0.77, "mean_states_per_eV_per_atom_in_ranges_from_the_fermi_level": {"−1.5 to 0 eV": 0.44, "−0.3 to 0 eV": 0.62, "0 to 0.3 eV": 0.79, "0 to 1.5 eV": 1.08}, "shares_at_the_fermi_level_percent": {"Ba 5d": 74, "Pd 4d": 4, "the rest": 21}, "states_at_the_fermi_level_per_eV_per_atom_of_its_element": {"Ba 5d": 0.86, "Pd 4d": 0.1}}, "ground_state": {"method": "r²SCAN", "program": "our DFT code", "energy_above_hull_meV_per_atom": 81, "magnetic_order": "none"}, "notes_on_the_results": {"notes": ["Within 1.5 eV of the Fermi level the density of states, per eV and atom and averaged over about 0.1 eV, is highest (1.60) at the upper end of that range. Unaveraged, it is under 0.002, as in a gap or a very light band, from about −1.77 to −0.97 eV.", "The remaining notes are on the crystal's structure and ground state.", "The crystal lies 81 meV per atom above another structure of this formula, one from OQMD in space group R3m."]}, "run_times": {"this_property": ["Our DFT code, r²SCAN single point with density of states, 2 runs (12 atoms, 140 k-points, 728-point k-mesh for the density of states): 40 to 43 s each on 16 vCPUs (AMD EPYC).", "Of these, the runs added for the analysis of the shells (methods run: r²SCAN) used 11 vCPU-minutes.", "Of these, the runs added for the analysis of the Fermi level (methods run: r²SCAN) used 11 vCPU-minutes.", "A calculation may also rest on runs that weren't added for it."]}}